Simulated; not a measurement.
{"formula": "Ca8Mg2Rh", "space_group": "C2/m", "property": "plasma frequency and Fermi velocity", "method": {"name": "r²SCAN", "program": "The DFT code and BoltzTraP2 26.3.1", "known_error": "In our tests on 28 metals, its plasma frequencies missed the measured ones by 13% in the median and were mostly too high, most of all in the magnets Fe and FeSn, at 1.7 and 2.6 times the measured."}, "notes": ["BoltzTraP2 interpolated the bands from 3740 irreducible k-points. The sums over the Fermi surface are at 300 K, without spin–orbit coupling. The plasma frequency is Drude's, unscreened. All electrons are taken to have one mean free path λ, which isn't calculated. Correlations that make electrons heavier are left out."], "values": {"plasma_frequency_eV": 2.92, "rms_fermi_velocity_1e5_m_per_s": 3.6, "resistivity_times_mean_free_path_1e-16_ohm_m2": 22.4, "lowest_plasma_frequency_eV": 2.67, "highest_plasma_frequency_eV": 3.22, "resistivity_times_mean_free_path_along_best_axis_1e-16_ohm_m2": 18.1, "resistivity_times_mean_free_path_along_worst_axis_1e-16_ohm_m2": 26.7}, "structure": {"cell": {"a": 19.073, "b": 5.775, "c": 7.23, "beta": 110.65}, "sites": [["Ca", "4i", 0.0921, 0, 0.3998], ["Ca", "4i", 0.1369, 0, 0.9411], ["Ca", "4i", 0.2941, 0, 0.7267], ["Ca", "4i", 0.4862, 0, 0.2145], ["Mg", "4i", 0.319, 0, 0.2849], ["Rh", "2a", 0, 0, 0]], "relaxed_in": "r²SCAN", "starting_structure": "a calculated one from the Alexandria database"}, "ground_state": {"method": "r²SCAN", "program": "dft", "energy_above_hull_meV_per_atom": 56, "magnetic_order": "none"}, "notes_on_the_results": {"notes": ["The plasma frequency is 3.22 eV along b, 2.83 at 12° from c and 2.67 at 12° from the normal to the bc plane, with a root mean square of 2.92. On their own k-mesh, these sums have 0.85 states per eV and atom at the Fermi level.", "The resistivity times λ is 18.1 × 10⁻¹⁶ Ω m² along b, 24.2 at 10° from c and 26.7 at 10° from the normal to the bc plane, with a harmonic mean of 22.4."]}, "run_times": {"this_property": ["r²SCAN single point with band energies, 10 runs (11 atoms, 144 k-points): from 14 s (bands at 58 k-points) to 66 s (bands at 1,870 k-points) on 16 vCPUs (AMD EPYC), summing to 5.0 min.", "BoltzTraP2, band interpolation and Boltzmann transport, 4 runs (11 atoms, 9 bands): from 2 s (58 irreducible k-points) to 9 s (1,214 irreducible k-points) on 4 vCPUs (AMD EPYC), summing to 17 s.", "BoltzTraP2, band interpolation and Boltzmann transport (11 atoms, 9 bands, 3,740 irreducible k-points): 92 s on 32 vCPUs (AMD EPYC).", "Together these used 2.2 vCPU-hours."]}}